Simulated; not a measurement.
{"formula": "KUTiO5", "space_group": "C2/c", "property": "altermagnetism and spin splitting", "method": {"name": "r²SCAN+U (U = 1 eV on uranium and 1.4 eV on Ti)", "program": "dft", "known_error": "Its classing of a given order agreed with a second analysis for all 137 antiferromagnets in our tests, and r²SCAN overstated the largest splitting by 40% in the one metal that we set against photoemission (Yang et al., arXiv:2405.12575)."}, "notes": ["These values belong to the calculated collinear order, which may well not be the real one, and another order would have others.", "The remaining notes are on the crystal's structure and ground state.", "The moments on uranium are the spins alone, without the orbital moment, which opposes the spin and is usually as large or larger. The real moments on uranium, and their order, may be quite different, or they may vanish.", "In our tests on UO₂, CeO₂ and CeF₃, the gap in r²SCAN+U was about 1 to 3 eV too narrow (against the measured gaps in Chen and Kaltsoyannis, J. Phys. Chem. C 126, 11426, 2022; Lukens et al., Chemical Science, 2023; and Itoh et al., Journal of Luminescence, 2009).", "With spin–orbit coupling a gap in r²SCAN+U is usually too narrow, so it needn't be nearer the real one than the gap without.", "r²SCAN+U can choose the wrong magnetic order, or give one to a crystal that really has none."], "values": {"is_altermagnet": true, "largest_spin_moment_within_a_sphere_μB": 0.9, "wave_type": "d", "mean_splitting_in_the_top_1_eV_of_filled_states_eV": 0.003, "mean_splitting_in_the_bottom_1_eV_of_empty_states_eV": 0.026, "largest_splitting_in_those_filled_states_eV": 0.01, "is_clearly_below_other_sorts_of_order": false, "best_other_order_less_best_altermagnet_meV_per_magnetic_atom": null}, "structure": {"cell": {"a": 7.436, "b": 9.794, "c": 7.978, "beta": 114.96}, "sites": [["K", "4e", 0, 0.3323, 0.25], ["U", "4a", 0, 0, 0], ["Ti", "4e", 0, 0.6867, 0.25], ["O", "4e", 0, 0.0661, 0.25], ["O", "8f", 0.09, 0.2041, 0.6145], ["O", "8f", 0.1945, 0.4275, 0.9002]], "relaxed_in": "r²SCAN+U (U = 1 eV on uranium and 1.4 eV on Ti)", "starting_structure": "a calculated one from the Alexandria database"}, "ground_state": {"method": "r²SCAN+U", "program": "dft", "energy_above_hull_meV_per_atom": 34, "magnetic_order": "antiferromagnetic"}, "notes_on_the_results": {"notes": ["In the calculated order, spins are opposed in all of the U–U pairs at 3.99 Å. The real crystal's pattern can be another.", "It is an altermagnet, of d-wave type. No translation or inversion takes one spin's atoms to the other's, but a twofold rotation does. So the two spins' bands are split, with a sign that changes across two surfaces through Γ. Of the orders that were searched, the best that isn't an altermagnet came out no higher than it. That compares the best order of each sort on the structure and k-points of the search's rougher runs, and so leaves out what each gains by relaxing. An order that alternates from cell to cell is no altermagnet. For each of the 5 distinct ways to double the cell, the one that is most like this order was also run, with no atom moved from this order's own relaxed structure. The lowest of those, which alternates across the (110) planes, lies within 0.5 meV per U of it, which is too close to rank.", "The splittings leave out spin–orbit coupling, and are between each band and the same band of the other spin at its k-point. A mean splitting is over a mesh of 251 k-points that is skewed to keep off the planes where symmetry allows no splitting. The largest splitting found in the top 1 eV of the filled states is 0.010 eV, between −0.01 and 0.00 eV from the valence top, at the zone-boundary point k = (0.5, 0.5, 0). Bands are paired in order of energy, which understates a splitting where they cross. Here k is in the reciprocal axes of the conventional cell."]}, "run_times": {"this_property": ["r²SCAN+U single point with band energies (16 atoms, 180 k-points, bands at 125 k-points, spin-polarised): 35 s on 16 vCPUs (AMD EPYC).", "r²SCAN+U single point, 6 runs (spin-polarised): from 17 s (16 atoms, 96 k-points) to 2.2 min (32 atoms, 48 k-points) on 16 vCPUs, summing to 5.6 min.", "Together these used 99 vCPU-minutes."]}}